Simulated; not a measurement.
{"formula": "CuMg30VO32", "space_group": "P4/mmm", "property": "magnetic ground state among collinear orders", "method": {"name": "r²SCAN+U (U = 1 eV on V)", "program": "dft", "known_error": "On oxides and halides with a U in our tests, it told rightly whether a magnet has a net moment or is an antiferromagnet in 158 of 184, missed measured ordered moments by 0.3 μB on average, and gave an order to 10 of 11 that really have none. Its competing phases and elements may have used any of our builds. Put on one zero, their energies agreed within 0.13 meV per atom in nine of ten, but about one magnetic run in fifty ended in another state."}, "notes": ["The moments are spins alone, and a site's is that within a sphere whose radius is about 0.4 of its atom's shortest bond.", "The polarisation is averaged over about 0.1 eV.", "r²SCAN binds monovalent Cu in oxides too weakly against divalent Cu and the metal, by about 0.1 eV for each Cu atom in our test against measurement. So it makes Cu₂O unstable against CuO and Cu, though the real one is stable."], "caution": "Some of these results are doubtful; see the notes after them.", "structure": {"cell": {"a": 8.426, "c": 8.418}, "sites": [["Cu", "1a", 0, 0, 0], ["Mg", "1b", 0, 0, 0.5], ["Mg", "1d", 0.5, 0.5, 0.5], ["Mg", "2e", 0, 0.5, 0.5], ["Mg", "2f", 0, 0.5, 0], ["Mg", "4j", 0.2458, 0.2458, 0], ["Mg", "4k", 0.249, 0.249, 0.5], ["Mg", "8s", 0.2483, 0, 0.2484], ["Mg", "8t", 0.2485, 0.5, 0.2515], ["V", "1c", 0.5, 0.5, 0], ["O", "2g", 0, 0, 0.2567], ["O", "2h", 0.5, 0.5, 0.2507], ["O", "4i", 0, 0.5, 0.2508], ["O", "4l", 0.2626, 0, 0], ["O", "4m", 0.251, 0, 0.5], ["O", "4n", 0.256, 0.5, 0], ["O", "4o", 0.2508, 0.5, 0.5], ["O", "8r", 0.2503, 0.2503, 0.2493]], "relaxed_in": "r²SCAN+U (U = 1 eV on V)", "starting_structure": "a calculated one from the Materials Project"}, "values": {"magnetic_order": "ferromagnetic", "kind_of_order_is_decided_in_this_method": false, "net_moment_μB_per_formula_unit": 2.0, "magnetisation_T": 0.039, "site_moments_μB": {"Cu": -0.24, "V": 1.76}, "spin_polarisation_at_fermi_level_percent": 100, "whole_band_gap_of_the_insulating_spin_eV": 2.83, "list_of_orders": [{"order": "parallel spins", "energy_meV_per_magnetic_atom": 0}, {"order": "spins opposed in 1/3 of the V–V pairs at 8.42 Å", "energy_meV_per_magnetic_atom": 0.2}, {"order": "spins opposed in 2/3 of the V–V pairs at 8.42 Å", "energy_meV_per_magnetic_atom": 8.1}, {"order": "spins opposed in all of the V–V pairs at 8.42 Å", "energy_meV_per_magnetic_atom": 8.2}]}, "ground_state": {"method": "r²SCAN+U", "program": "dft", "energy_above_hull_meV_per_atom": 33}, "notes_on_the_results": {"notes": ["By their coarse meshes of k-points, the list's energies can be several meV off.", "The magnetic order is undecided, since the lowest states are too close to rank with confidence. One of them has opposed spins and no net moment, and the values are for another.", "This is the lowest state found from nine collinear starts. The list's distances and energies, per V, are from rougher runs with fewer k-points, on the structure relaxed from parallel spins. With the full k-points, and relaxed only where that promised a gain, the best other state lies 0.1 meV per V higher. The list leaves out further states, from +8.3 up.", "The V ions lie on a symmetry axis and, by a rough count from the net moment, may have their d level partly filled. Uniform strains that split it led to no clearly lower state, but no run started from a Jahn–Teller distortion that alternates from ion to ion. So r²SCAN+U could have missed a gap that needs such a distortion, or an order of the orbitals or charges.", "The electrons with a U may settle in several states, and this is the lowest that a search found in this cell.", "The ground state's Fermi level lies about 0.9 eV above a gap of about 0.3 eV, with 4 electrons between them for every 64 atoms, and less than 0.1 eV below a gap of about 2.3 eV, with 1 hole between them for every 64 atoms. A functional without exact exchange, or a high symmetry, can spread out a carrier that the real crystal traps. It is a half-metal, with its gap in the minority spin.", "The crystal comes out as a metal with its U, which suits insulators: a U favours moments, and an order of charges or orbitals that would open a gap can be missed."]}}